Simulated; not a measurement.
{"material": "amorphous Hf₇₂La₁₇Ti₁₁ oxide", "family": "amorphous high-κ oxides", "design": {"base": "Hf", "second": "Ti", "second_percent": 11, "third": "La", "third_percent": 17, "fourth": null, "fourth_percent": 0, "nitrogen": 0}, "nominal_atomic_percent": {"Hf": 24.7, "La": 5.83, "O": 65.69, "Ti": 3.77}, "method": "One cell of this glass, which learned potentials quenched from the melt and DFT then relaxed. One cell's values scatter about the glass's. Springs kept the hot anions from pairing. So fast a quench leaves more disorder than a real glass has, and the composition may really crystallise or unmix. VASP then calculated the cells in r²SCAN+rVV10 at one k-point, without spin. A cell counts as relaxed if no force is over 0.15 eV/Å. A learned potential proposes how the ions follow a strain or a field, and directions in which it slides are pinned. That can leave one cell's modulus a fifth too high. The moduli are Voigt's averages, an upper bound. Neighbours are counted within 1.32 times the cation's usual distance to its three nearest anions, and their means are over the cations. The mean bond length averages each kind of bond's median. The formation energy is from the elements' crystals and molecules, whose runs had their own cutoff and k-meshes, with no correction. The electrons' responses are plain r²SCAN's. The spectrum is of independent electrons on a finer mesh, with the empty bands raised by HSE06's shift. Tauc's line is fitted where α is 30,000 to 200,000 per cm, and no gap is given where it ends well below the cells' lowest transitions. The index is at 633 nm, from ε∞ in a finite field, with that spectrum's dispersion.", "check_against_measurements": {"summary": "Against measurements on dense films and bulk glasses of oxides and oxynitrides, this method's mean error, and its root-mean-square error in a change, were: density 1% low and 5% (45 cases); Young's modulus 18% low and 21% (29 cases); index 1% high and 3% (34 cases); dielectric constant κ 3% low and 37% (76 cases); Tauc gap 13% low and 23% (31 cases, and 1 with no value). Over amorphous materials of all sorts, they were 1% high and 2% for 50 bond lengths, and 1% high and 13% for 53 coordination numbers. No formation energy or thermal conductivity was compared.", "properties": {"density": {"bar": "met", "least_change_taken_as_resolved": "12%"}, "Young's modulus": {"bar": "missed, with an error in a change of 21% (23% among films), against a bar of 11% and 64% for predicting no change", "least_change_taken_as_resolved": "26%"}, "refractive index": {"bar": "missed, with an error in a change of 4.1% among films, against a bar of 3.5% and 19% for predicting no change", "least_change_taken_as_resolved": "7%"}, "dielectric constant κ": {"bar": "missed, with an error in a change of 37% (45% among films), against a bar of 15% and 90% for predicting no change", "least_change_taken_as_resolved": "57%"}, "Tauc gap": {"bar": "missed, with an error in a change of 23%, against a bar of 9% and 39% for predicting no change", "least_change_taken_as_resolved": "26%"}, "mean bond length": {"bar": "missed, with an error in a change of 2.7% among films, against a bar of 2% and 22% for predicting no change", "least_change_taken_as_resolved": "4%"}, "mean coordination number": {"bar": "missed, with an error in a change of 13% (15% among films), against a bar of 10% and 69% for predicting no change", "least_change_taken_as_resolved": "17%"}}}, "atoms_in_the_cell": {"Hf": 25, "La": 6, "O": 67, "Ti": 4}, "density_g_per_cm3": 8.293, "youngs_modulus_gpa": 137.64, "mean_coordination": 6.4, "mean_bond_length_angstrom": 2.157, "formation_energy_ev_per_atom": -3.718, "bulk_modulus_gpa": 119.486, "shear_modulus_gpa": 52.614, "failures": [], "structure_from_the_learned_potential": {"cubic_cell_side_angstrom": 10.975, "positions_angstrom": {"Hf": [[4.626, 4.329, 2.892], [7.12, 6.304, 6.342], [9.024, 9.814, 4.636], [9.702, 6.652, 4.046], [3.647, 0.082, 0.239], [10.124, 1.648, 3.784], [6.748, 7.473, 3.397], [7.644, 6.711, 9.786], [0.739, 9.4, 2.692], [3.943, 9.534, 3.574], [9.943, 0.87, 7.029], [1.794, 10.684, 5.955], [3.539, 3.42, 10.714], [2.311, 1.428, 2.762], [10.79, 4.3, 5.605], [7.358, 2.378, 5.69], [10.167, 3.833, 1.51], [1.396, 4.421, 8.493], [0.375, 7.066, 10.824], [9.075, 2.971, 9.051], [2.805, 3.069, 5.59], [5.216, 3.886, 7.477], [4.908, 10.884, 6.36], [6.715, 3.899, 10.888], [2.018, 6.197, 2.523]], "La": [[4.1, 7.028, 10.427], [6.613, 0.588, 2.417], [10.296, 7.903, 7.595], [7.136, 10.841, 9.546], [3.596, 6.778, 6.042], [10.862, 0.612, 0.124]], "O": [[3.595, 9.305, 10.22], [10.206, 3.016, 10.705], [10.776, 0.197, 5.247], [5.126, 8.312, 2.589], [1.644, 4.763, 6.458], [4.336, 4.362, 5.683], [0.304, 5.973, 9.083], [2.794, 1.96, 0.942], [7.567, 2.2, 10.234], [9.808, 6.018, 6.069], [5.719, 7.197, 5.196], [5.689, 0.051, 0.37], [7.734, 9.404, 2.787], [2.17, 7.249, 0.748], [8.233, 4.498, 1.243], [0.969, 2.756, 4.63], [4.002, 1.468, 9.737], [1.705, 2.802, 9.677], [8.571, 7.105, 2.399], [2.295, 8.162, 3.208], [10.135, 10.779, 2.895], [9.493, 2.669, 5.508], [8.716, 2.41, 2.535], [3.198, 10.71, 7.687], [7.924, 7.303, 7.912], [0.345, 5.455, 1.29], [2.918, 5.091, 9.656], [3.217, 3.037, 7.624], [3.562, 9.316, 5.569], [7.1, 4.205, 6.593], [10.553, 3.608, 7.673], [4.054, 0.207, 2.365], [9.884, 0.908, 9.036], [6.228, 5.535, 2.614], [5.638, 1.914, 6.591], [5.221, 3.71, 9.488], [1.716, 10.638, 1.4], [1.176, 9.126, 7.032], [9.211, 9.979, 6.777], [3.28, 4.792, 1.395], [10.591, 8.517, 4.257], [5.449, 5.936, 7.56], [10.637, 8.512, 1.267], [1.043, 1.173, 7.252], [8.177, 7.992, 5.04], [7.783, 5.665, 4.455], [8.17, 1.812, 7.505], [8.794, 10.389, 0.401], [6.1, 10.168, 7.666], [8.153, 0.727, 4.626], [0.392, 2.204, 2.182], [3.099, 7.655, 8.28], [1.794, 0.095, 9.772], [5.307, 3.215, 1.185], [7.152, 8.445, 10.818], [3.254, 1.133, 5.582], [3.524, 5.787, 3.744], [3.483, 2.816, 3.599], [5.56, 10.56, 4.458], [0.699, 8.617, 9.532], [9.694, 4.495, 3.555], [6.513, 3.148, 3.858], [0.68, 5.901, 4.065], [1.953, 10.674, 3.893], [8.091, 4.711, 9.404], [6.106, 5.887, 10.747], [9.324, 7.233, 10.614]], "Ti": [[7.73, 4.344, 3.09], [2.316, 9.217, 8.745], [2.471, 1.345, 8.632], [8.598, 8.71, 1.032]]}}, "structure_relaxed_by_dft": {"cubic_cell_side_angstrom": 10.951, "positions_angstrom": {"Hf": [[4.632, 4.321, 2.941], [7.113, 6.297, 6.307], [8.989, 9.788, 4.623], [9.677, 6.633, 4.033], [3.641, 0.094, 0.247], [10.093, 1.646, 3.784], [6.715, 7.458, 3.371], [7.618, 6.69, 9.746], [0.736, 9.371, 2.691], [3.934, 9.512, 3.563], [9.923, 0.868, 7.016], [1.775, 10.66, 5.937], [3.549, 3.423, 10.706], [2.292, 1.423, 2.752], [10.768, 4.285, 5.605], [7.337, 2.372, 5.688], [10.16, 3.826, 1.504], [1.421, 4.426, 8.472], [0.37, 7.069, 10.805], [9.068, 2.965, 9.037], [2.802, 3.058, 5.566], [5.206, 3.883, 7.454], [4.89, 10.842, 6.352], [6.7, 3.887, 10.87], [2.028, 6.179, 2.514]], "La": [[4.11, 7.045, 10.422], [6.591, 0.614, 2.414], [10.269, 7.883, 7.582], [7.123, 10.839, 9.519], [3.578, 6.789, 6.028], [10.821, 0.589, 0.137]], "O": [[3.58, 9.3, 10.201], [10.21, 3.008, 10.68], [10.747, 0.186, 5.23], [5.085, 8.278, 2.549], [1.662, 4.764, 6.431], [4.363, 4.316, 5.621], [0.325, 5.976, 9.066], [2.783, 1.96, 0.937], [7.574, 2.194, 10.232], [9.765, 5.995, 6.049], [5.697, 7.181, 5.159], [5.678, 0.066, 0.373], [7.712, 9.383, 2.78], [2.164, 7.25, 0.751], [8.232, 4.496, 1.239], [0.954, 2.737, 4.625], [4.002, 1.467, 9.711], [1.721, 2.811, 9.654], [8.551, 7.086, 2.38], [2.288, 8.139, 3.209], [10.121, 10.764, 2.881], [9.47, 2.652, 5.517], [8.682, 2.419, 2.535], [3.178, 10.688, 7.667], [7.917, 7.288, 7.88], [0.337, 5.459, 1.282], [2.946, 5.082, 9.635], [3.221, 3.035, 7.598], [3.54, 9.293, 5.562], [7.095, 4.197, 6.575], [10.55, 3.601, 7.663], [4.046, 0.213, 2.37], [9.863, 0.893, 9.018], [6.22, 5.527, 2.593], [5.635, 1.881, 6.596], [5.232, 3.673, 9.459], [1.723, 10.614, 1.401], [1.177, 9.095, 7.012], [9.185, 9.947, 6.761], [3.286, 4.788, 1.414], [10.559, 8.496, 4.243], [5.431, 5.921, 7.527], [10.605, 8.504, 1.262], [1.042, 1.184, 7.226], [8.142, 7.964, 5.019], [7.762, 5.652, 4.427], [8.15, 1.811, 7.504], [8.756, 10.356, 0.383], [6.033, 10.091, 7.69], [8.137, 0.73, 4.621], [0.382, 2.207, 2.18], [3.082, 7.64, 8.276], [1.784, 0.108, 9.75], [5.307, 3.2, 1.208], [7.094, 8.395, 10.815], [3.254, 1.119, 5.558], [3.519, 5.786, 3.754], [3.451, 2.814, 3.58], [5.562, 10.5, 4.455], [0.686, 8.626, 9.517], [9.678, 4.474, 3.553], [6.487, 3.14, 3.858], [0.679, 5.89, 4.051], [1.952, 10.638, 3.882], [8.096, 4.705, 9.4], [6.084, 5.853, 10.709], [9.299, 7.251, 10.551]], "Ti": [[7.719, 4.323, 3.07], [2.302, 9.205, 8.73], [2.471, 1.356, 8.617], [8.56, 8.675, 1.018]]}}, "run_times": ["melt and quench on the learned potential PET-MAD-S 1.6 (with VASP's single points, to correct its pressure), 6 runs (99 to 102 atoms): 8,502 to 9,696 s each on 4 vCPUs (AMD EPYC, Intel Xeon).", "r²SCAN+rVV10 relaxation in VASP, 6 runs (99 to 102 atoms): 518 to 4,001 s each on 16 vCPUs (AMD EPYC, Intel Xeon).", "r²SCAN response to a field in VASP, 4 runs (99 to 102 atoms): 2,519 to 3,732 s each on 16 vCPUs (AMD EPYC).", "r²SCAN+rVV10 force constants in VASP, 4 runs (99 to 102 atoms): 1,084 to 4,147 s each on 16 vCPUs (AMD EPYC).", "r²SCAN+rVV10 elastic constants in VASP, 6 runs (99 to 102 atoms): 1,278 to 4,815 s each on 16 vCPUs (AMD EPYC, Intel Xeon).", "HSE06 levels in VASP, 4 runs (99 to 102 atoms): 398 to 451 s each on 16 vCPUs (AMD EPYC, Intel Xeon).", "r²SCAN optical spectrum in VASP, 4 runs (99 to 102 atoms): 704 to 1,319 s each on 16 vCPUs (AMD EPYC, Intel Xeon)."]}